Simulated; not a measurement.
{"property": "adsorption energy", "adsorbate": "SOCl2", "adsorbate_name": "thionyl chloride", "adsorbate_formula": "Cl2OS", "surface": "TiN(111), with a full layer of NH in the places of the next N", "series": ["Adsorption of chlorinating gases on TiN(111), with a full layer of NH in the places of the next N, changing the gas", "Adsorption of compounds of S on TiN(111), with a full layer of NH in the places of the next N, changing the ligands"], "definition": "The energy of the slab with one adsorbate, less those of the relaxed clean slab and the free adsorbate, so that a negative one means binding. It has no zero-point, thermal or spin–orbit term.", "method": "Plane-wave PAW DFT, with a dipole correction and Gaussian smearing of 0.2 eV, extrapolated to none. r²SCAN+rVV10 relaxed the slabs at a cutoff of 570 eV with a shifted 2×2 mesh, and their energies are single points with a shifted 3×3 mesh. rev-vdW-DF2 and vdW-DF2 each relaxed the lowest structure and its references again, with no search of its own (so a looser form may be lower in it) and with the slab scaled to its own lattice, at 510 eV (570 for vdW-DF2). The free adsorbate is in a box, at Γ with 0.01 eV of smearing. The DFT code's cutoffs are the middle of a smooth edge, and its single points have its search for lower electronic states. The slab's runs have no spin.", "slab": "The slab was cut from the bulk crystal, with 7 atomic layers, of which 4 are Ti. The lowest 3 are held at the bulk's places. A held layer of O covers its back. Its cell has 48 Ti, 48 N, 12 H and 12 O, and one adsorbate on one side, which is 1.08 per nm².", "search": "The learned potential PET-MAD with D3 and another learned potential proposed poses from 208 starts and 48 further moves. DFT took a few steps in 13 trials, and went on to relax 5. The search was for the whole molecule, and didn't look for its reactions, whose products may lie much lower. Starts were put in contact, so a barrier may lie between the gas and a structure here.", "known_errors": "This sort of face wasn't checked against measurements. On others r²SCAN+rVV10 mostly bound small adsorbates too strongly, with mean errors of 23% for atoms, radicals and CO on bare metals, 31% for other molecules there and 41% on bare conducting compounds. Against the RPA on its own structures, on Cu, Ru, Mo and TiN, r²SCAN+rVV10 bound molecules more strongly by 0.42 eV on average (44%, in 38 cases), and atoms and radicals by 0.45 eV (12%, in 17). rev-vdW-DF2 did so by 21% and 13%. In 70 random cases, two searches that were at least as thorough as this one differed by over 0.05 eV in five (by up to 1.2 eV, or about 50%), and in a sixth only one of them found a minimum with the molecule whole. So a lower structure is missed in a few per cent or more. In 25 cases, 1.3 to 2 times the area moved the energy by 0.02 eV on average (1%), and 0.19 at most. On ten metallic faces two more held layers moved CO's and O's energies by 0.06 eV on average (2%), and by 0.13 at most.", "notes": ["The full, ordered layer is an idealised ending."], "adsorption_energy_eV": {"r²SCAN+rVV10": -1.89, "rev-vdW-DF2": -1.49, "vdW-DF2": -2.32}, "agreement": "The 3 functionals agree on the sign. They span 0.83 eV, or 44% of r²SCAN+rVV10's value.", "lower_product_from_another_start": {"about": "So in r²SCAN+rVV10 the whole adsorbate is at best metastable. The barrier to this wasn't calculated and may be high, and other products may lie lower.", "binding": "It is split into ClOS (bonded to the surface's Ti) and Cl (bonded to the surface's Ti). Within the adsorbate 1 S–Cl bond opened. Within the slab 3 Ti–N bonds opened.", "energy_from_the_same_zero_eV": {"r²SCAN+rVV10": -1.93, "rev-vdW-DF2": -1.43, "vdW-DF2": -2.24}}, "in_r²SCAN+rVV10": {"geometry": {"about": "A bond here is a distance within 0.4 Å of the sum of two covalent radii, or 0.3 Å with H.", "binding": "Its O is bonded to 1 Ti of the surface. It accepts 2 hydrogen bonds. Within the slab 3 Ti–N bonds opened.", "bonds_to_the_surface": {"adsorbate O (which had bonds to 1 S) to surface Ti (which had 6 N among its neighbours)": {"ang": [1.89], "bond_index_ICOBI": [0.79]}}, "hydrogen_bonds_ang": [{"surface N–H···Cl": 2.13}, {"surface N–H···Cl": 2.14}], "height_of_its_lowest_O_over_the_outermost_N_ang": 2.57, "its_most_changed_bonds_free_and_adsorbed_ang": {"S–Cl": [[2.094, 2.399], [2.093, 2.386]], "S–O": [[1.437, 1.616]]}, "largest_move_in_the_slab_but_for_H_ang": {"Ti": 1.8}, "shortest_distance_to_its_periodic_images_ang": 6.65}, "parts_of_the_energy_eV": {"straining_the_slab": 2.99, "straining_the_adsorbate": 2.45, "joining_the_two_in_those_shapes": -7.33}, "rVV10's_term_within_the_whole_eV": -0.24, "bader_charges_e": {"net_on_the_adsorbate's_atoms": -1.32, "at_its_closest_bonds_before_and_after": {"adsorbate O (which had bonds to 1 S)": [-1.23, -1.13], "surface Ti (which had 6 N among its neighbours)": [2.0, 2.11]}}, "dipole_of_the_free_adsorbate_debye": 1.26, "work_function_clean_and_covered_eV": [2.49, 5.14], "d_band_centre_of_the_clean_site_from_the_fermi_level_eV": {"Ti": 1.08}, "vibrations": {"about": "Harmonic and unscaled. The slab is fixed but for atoms bonded to the adsorbate (unless 6.5 or more times as heavy as their partner), so some modes are partly the slab's. The zero-point change is with all of it fixed. The adsorbed list has only modes with over 12% of their kinetic energy on the adsorbate. Modes against the surface are rough, and those under 100 cm⁻¹ aren't listed.", "free_per_cm": [1265, 490, 441, 338, 281, 184], "adsorbed_per_cm": [804, 601, 306, 266, 224, 201, 197, 135, 123, 115], "change_of_zero_point_energy_on_adsorption_eV": -0.01}, "other_relaxed_structures": [{"binding": "No atom of it is within bonding distance of the surface. It accepts 6 hydrogen bonds.", "energy_from_the_same_zero_eV": -1.2}], "structure": {"about": "In Å, from the slab's nearest atom, with z along the outward normal.", "cell_ang": [[10.347, 0.0, 0.0], [-5.174, 8.961, 0.0], [0.0, 0.0, 31.0]], "adsorbate": ["S 0.62 1.07 2.24", "O -0.17 -0.29 1.86", "Cl 2.83 0.12 2.32", "Cl -1.27 2.52 2.34"], "nearest_atoms_of_the_slab": ["Ti 0.00 0.00 0.00", "H 2.37 -0.06 0.25", "H -1.24 2.02 0.25", "H -1.22 -2.12 0.27", "H 4.19 1.42 0.26", "H -0.87 4.34 0.26", "H 1.65 2.86 0.26", "N -0.94 -1.62 -0.57", "H 4.20 -1.55 0.26", "H -3.45 2.86 0.26", "N 1.81 -0.05 -0.62", "N -0.95 1.54 -0.62", "N 4.28 1.44 -0.75", "N -0.89 4.43 -0.75", "H 1.73 -3.02 0.27", "H -3.49 -0.02 0.27", "N 1.70 2.94 -0.76", "N 4.28 -1.55 -0.75", "N -3.48 2.93 -0.75", "N 0.85 1.47 -3.07", "N -1.80 -0.05 -3.06", "N 0.85 -1.58 -3.06"]}}, "as_the_other_functionals_relaxed_it": {"rev-vdW-DF2": {"lattice_longer_by_percent": 0.1, "bond_from_its_O_to_Ti_ang": 1.9}, "vdW-DF2": {"lattice_longer_by_percent": 2.5, "bond_from_its_O_to_Ti_ang": 1.9}}, "orbital_levels_from_the_vacuum_eV": {"about": "An empty level within 1.2 eV of the vacuum is left out.", "r²SCAN+rVV10": {"free_adsorbate": {"highest_filled": -7.91, "lowest_empty": -3.48}}}, "runs_below": "They are those on the slab with its adsorbate, and any that ran out of memory. The references' had like inputs, and are left out with their warnings. The first steps were stopped after six on purpose, which the DFT code can call a failure.", "run_times": ["relaxations with a learned potential, and not DFT (124 atoms): 23 s on one shared H100.", "search for poses with the learned potential PET-MAD-S 1.6.0 and D3 (124 atoms): 1,491 s on 16 vCPUs (AMD EPYC).", "r²SCAN+rVV10 first steps from several poses in the DFT code, 4 runs (124 atoms): 807 to 2,150 s each on 8 vCPUs (AMD EPYC, Intel Xeon).", "r²SCAN+rVV10 relaxation, 4 runs (124 atoms): 237 to 1,180 s each on 8 vCPUs (AMD EPYC, Intel Xeon).", "r²SCAN+rVV10 forces at displaced structures, for vibrations, in the DFT code (124 atoms): 3,481 s on 8 vCPUs (Intel Xeon).", "run in the DFT code that needed more memory, 2 runs: 398 to 511 s each on 8 vCPUs (AMD EPYC).", "r²SCAN+rVV10 single point (124 atoms): 350 s on 16 vCPUs (AMD EPYC).", "r²SCAN+rVV10 single point, 2 runs (124 atoms): 399 to 433 s each on 8 vCPUs (AMD EPYC).", "rev-vdW-DF2 relaxation, 2 runs (124 atoms): 293 to 307 s each on 8 vCPUs (AMD EPYC, Intel Xeon).", "rev-vdW-DF2 single point, 2 runs (124 atoms): 206 to 316 s each on 8 vCPUs (Intel Xeon).", "vdW-DF2 relaxation, 2 runs (124 atoms): 398 to 531 s each on 8 vCPUs (AMD EPYC).", "vdW-DF2 single point, 2 runs (124 atoms): 87 to 105 s each on 16 vCPUs (AMD EPYC)."]}